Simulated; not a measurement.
{"formula": "Tl2Mn(H2P2O7)2·2H2O", "space_group": "P-1", "property": "band gap", "method": {"name": "HSE06, without phonons or spin–orbit coupling, but for the values that name the coupling", "program": "dft", "known_error": "In our tests on 44 magnetic insulators of 3d metals, HSE06 missed the measured gap, mostly an edge of absorption, by 0.7 eV on average, and was usually too wide."}, "notes": ["The least direct gap is taken within one spin.", "HSE06's band edges were sought on its k-mesh, at points where the ground state's bands lie at or near their edges, and where its own levels pointed to a narrower gap. So a place that symmetry doesn't fix is usually taken from those bands, and is only rough.", "Excitations within a partly filled d shell can absorb light far below this gap.", "That is with the moments along c, and is only an estimate, since a magnet's band edges may be other states in the two methods.", "Coordinates of k are in the reciprocal axes of the conventional cell.", "The remaining notes are on the crystal's structure and ground state.", "r²SCAN+U can choose the wrong magnetic order, or give one to a crystal that really has none."], "caution": "The crystal's structure or ground state is in some doubt; see the notes after the results.", "structure": {"cell": {"a": 6.931, "b": 7.542, "c": 7.749, "alpha": 80.22, "beta": 72.51, "gamma": 84.37}, "sites": [["Tl", "2i", 0.3914, 0.7667, 0.2017], ["Mn", "1a", 0, 0, 0], ["H", "2i", 0.1104, 0.3254, 0.7804], ["H", "2i", 0.1249, 0.1936, 0.6383], ["H", "2i", 0.2376, 0.4542, 0.034], ["H", "2i", 0.4433, 0.2376, 0.4175], ["P", "2i", 0.1697, 0.2292, 0.2579], ["P", "2i", 0.2489, 0.6884, 0.7466], ["O", "2i", 0.0527, 0.2183, 0.7626], ["O", "2i", 0.0695, 0.7377, 0.6504], ["O", "2i", 0.2016, 0.1063, 0.1163], ["O", "2i", 0.2256, 0.4958, 0.8409], ["O", "2i", 0.2538, 0.1624, 0.4156], ["O", "2i", 0.2465, 0.8245, 0.8682], ["O", "2i", 0.2539, 0.4181, 0.1631], ["O", "2i", 0.4344, 0.7036, 0.5722]], "relaxed_in": "r²SCAN+U (U = 1.7 eV on Mn)", "starting_structure": "a calculated one from the Materials Project"}, "values": {"band_gap_eV": 5.04, "gap_type": "between opposite spins", "valence_top_at": "zone-boundary point k = (0, 0, 0.5)", "conduction_bottom_at": "near k = (−0.01, 0.42, 0.46)", "least_direct_gap_eV": 5.08, "least_direct_gap_at": "near k = (−0.01, 0.42, 0.46)", "band_gap_with_spin_orbit_eV": 4.7, "sizes_of_the_largest_moments_within_atomic_spheres_μB": {"Mn": 4.29}}, "ground_state": {"method": "r²SCAN+U", "program": "dft", "energy_above_hull_meV_per_atom": 0, "band_gap_eV": 4.07, "band_gap_with_spin_orbit_eV": 3.72, "magnetic_order": "ferromagnetic", "kind_of_order_is_decided_in_this_method": false}, "notes_on_the_results": {"notes": ["The valence top is in the majority spin, and the conduction bottom in the other.", "The gap with spin–orbit coupling is HSE06's, less the 0.34 eV that the coupling takes from the gap in r²SCAN+U on this structure.", "The remaining notes are on the crystal's structure and ground state.", "The magnetic order is undecided, since the lowest states are too close to rank with confidence."]}, "run_times": {"this_property": ["HSE06 single point with band energies (31 atoms, 18 k-points, bands at 9 k-points, spin-polarised): 73 s on 16 vCPUs (AMD EPYC)."]}}